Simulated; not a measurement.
{"formula": "WB", "space_group": "I4_1/amd", "property": "the elastic constants, and the bulk, shear and Young's moduli", "method": {"name": "small strains, starting from the crystal as relaxed in revPBE+D3", "program": "our DFT code", "run_in": "revPBE+D3", "as_run": ["Our DFT code strained the relaxed crystal, in revPBE+D3."], "in_general": "The cell is strained slightly along each independent direction, its atoms are relaxed, and the elastic constants are read from the stresses, in the ground state's own method and magnetic order. The moduli are Hill's means for a dense polycrystal at 0 K. They say how a perfect crystal gives at first, and nothing of when it yields or breaks. Our DFT code, VASP or ABINIT gives the forces and stresses, and our own scripts fit the constants to them. Outside our DFT code they also relax the atoms, and they correct VASP's stress for its cutoff."}, "notes": ["Our DFT code strained the relaxed crystal, in revPBE+D3."], "values": {"bulk_modulus_in_GPa": 369, "shear_modulus_in_GPa": 230, "Young's_modulus_in_GPa": 570}, "structure": {"origin_choice": 2, "cell": {"a": 3.106, "c": 16.798}, "sites": [["W", "8e", 0, 0.25, 0.0721], ["B", "8e", 0, 0.25, 0.2187]], "relaxed_in": "revPBE+D3", "starting_structure": "a measured one from the Crystallography Open Database"}, "notes_on_the_results": {"notes": ["Elastic constants in GPa (atoms relaxed under strains of about 2%, x along a and y in the plane of a and b): C₁₁ = 606, C₁₂ = 250, C₁₃ = 243, C₃₃ = 634, C₄₄ = 254, C₆₆ = 287.", "A polycrystal, by Hill's mean: bulk modulus 369 GPa, shear modulus 230 GPa, Young's modulus 570 GPa, Poisson's ratio 0.24."]}, "run_times": {"this_calculation": ["Our DFT code, revPBE+D3 relaxation in a fixed cell for the elastic constants, 4 runs (8 atoms, 22×22×22 k-mesh): from 34 s (4 steps) to 2.7 min (5 steps) on 16 vCPUs (AMD EPYC), summing to 5.1 min."]}}